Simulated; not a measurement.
{"formula": "Ru2Zn2Ge", "space_group": "P4/mbm", "property": "Mössbauer parameters", "of": {"nucleus": "99Ru"}, "method": {"name": "r²SCAN", "program": "dft", "known_error": "In our tests its isomer shifts missed 11 measured ones by 0.06 mm/s on average, of a range of 1.9."}, "notes": ["The parameters are for atoms at rest. Velocities are for the γ ray of 89.4 keV. The coupling is eQVzz, for the excited level's tabulated quadrupole moment Q of +231 mb (Stone, IAEA, INDC(NDS)-0833, 2021).", "The isomer shift is against Ru metal, from the density at the nucleus by a straight line that is fitted to the measured shifts of 11 sites. Four of those are complex ions, which we calculated in salts of our own choice. We haven't compared this nucleus's calculated couplings with measured ones."], "structure": {"cell": {"a": 6.235, "c": 3.853}, "sites": [["Ru", "4g", 0.1482, 0.6482, 0], ["Zn", "4h", 0.3474, 0.8474, 0.5], ["Ge", "2a", 0, 0, 0]], "relaxed_in": "r²SCAN", "starting_structure": "a calculated one from the Alexandria database"}, "values": {"sites": {"Ru": {"isomer_shift_mm_per_s": -0.51, "quadrupole_coupling_mm_per_s": 0.29, "Vzz_1e21_V_per_m2": 3.75, "asymmetry": 0.24, "Vzz_axis": "along c"}}}, "ground_state": {"method": "r²SCAN", "program": "dft", "energy_above_hull_meV_per_atom": 96, "magnetic_order": "none"}, "notes_on_the_results": {"notes": ["By Löwdin's projections, Ru's d orbitals hold 7.78 electrons, and dxy + dx²−y² − (dxz + dyz)/2 − dz² is −0.21, with z along the axis of Vzz. These counts move charge from anions to cations, so they compare only between sites with like neighbours, and to about 0.03 electron. A positive imbalance makes Vzz more positive, but uneven p orbitals, which aren't counted, often outweigh it."]}, "run_times": {"this_property": ["r²SCAN single point with electric field gradients (10 atoms, 2,662 k-points): 27 s on 16 vCPUs (Intel Xeon).", "r²SCAN single point with electric field gradients (10 atoms, 1,200 k-points): 65 s on 4 vCPUs (Intel Xeon).", "r²SCAN single point (10 atoms, 576 k-points): 31 s on 4 vCPUs (Intel Xeon).", "Together these used 14 vCPU-minutes."]}}